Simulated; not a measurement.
{"reaction": "SnH3(NEtMe) → SnH4 + MeN=CHMe", "what": "β-Hydride elimination from NEtMe in (ethylmethylamido)trihydridotin, in the gas", "ligands": {"NEtMe": "ethylmethylamido"}, "about": "Each species is calculated as one uncharged molecule in vacuum, in its lowest form found, whatever its form in a real solid, liquid or vapour. Molecules are chosen to fill series, and some have never been made.", "series": ["β-Hydride elimination from NEtMe in MH3(NEtMe), in the gas", "β-Hydride elimination from X in SnH3X, in the gas", "β-Hydride elimination from NEtMe in Sn(NEtMe)Z3, in the gas"], "method": {"program": "The DFT code, in Gaussian basis sets, with all electrons and scalar relativity (X2C).", "structures": "Shapes, conformers and spins were searched with the learned potential OrbMol-v2. The lowest few of each spin were then relaxed in PBE0-D3(BJ), which also gave the harmonic vibrations. That used x2c-TZVPPall on C and H, and the energies' basis on other atoms.", "energies": "Single points on those structures, each with a search for lower electronic states, in x2c-TZVPPall (quadruple zeta from K on) with added diffuse functions, and with no counterpoise correction. Open shells are unrestricted, and so is a singlet where that lowers it. Each species has the spin that is lowest in ωB97M-V, which is the main method. ωB97M(2) is a double hybrid.", "CCSD(T)": "On restricted Hartree–Fock orbitals, in x2c-TZVPPall, plus MP2's change on going to x2c-QZVPPall with added diffuse functions. Hf to Hg instead have cc-pwCVTZ-PP and cc-pwCVQZ-PP, with core potentials. The valence is correlated, with any shells just under it, and the rest is frozen. It isn't extrapolated to a complete basis.", "thermal_terms": "An ideal gas at 1 bar, of rigid rotors with PBE0-D3(BJ)'s unscaled harmonic vibrations. The entropy of modes under about 100 cm⁻¹ is damped by Grimme's formula. Only one conformer counts, so entropies and free energies of floppy molecules are rough. All the methods share these terms, and the spin–orbit shift.", "charges_and_bond_orders": "Intrinsic charges and spin populations come from the DFT code's own form of intrinsic atomic orbitals, and bond orders are Wiberg–Mayer indices in similar orbitals.", "spin_orbit_coupling": "Its shift is that of self-consistent two-component PBE0, in a triple-zeta basis with spin–orbit core potentials on heavy atoms. A light degenerate radical has its first-order lowering instead, and a free F, Cl or Br atom has its hydride's shift plus that lowering (an atom's from the DFT code's built-in PBE atom)."}, "check_against_measurements": "This kind of step is unchecked, as the check had no such case. On 16 measured enthalpies of reductive elimination (of H2, CH4, SiH4 or a halogen, mostly from groups 13 and 14), ωB97M-V is off by a mean of 11 kJ/mol (3.7%), and passes the marks that were set beforehand.", "check_of_the_search": "Of 139 random reactions that were searched again, with 2.5 times the effort and other random starts, 0 of 263 species and 2 of 32 saddles came out over 4 kJ/mol lower. The largest fall in a barrier was 41 kJ/mol (13%). The reaction enthalpies moved by a mean of 0.1 kJ/mol (0.04%). That leaves out 1 whose repeat hadn't ended.", "products_less_reactants": {"enthalpy_at_298_K_kJ_per_mol": {"ωB97M-V": 58.0, "PBE0-D3(BJ)": 64.2, "r²SCAN-D4": 57.4, "ωB97M(2)": 60.7, "CCSD(T)": 60.1}, "agreement": "The 5 values agree on its sign. They span 7 kJ/mol, or 12% of ωB97M-V's.", "its_parts_kJ_per_mol": {"ωB97M-V electronic energy": 75.7, "spin–orbit shift": -0.1, "PBE0-D3(BJ) zero-point energy": -20.5, "heating to 298 K": 2.9}, "PBE0-D3(BJ)_entropy_at_298_K_J_per_mol_K": 141, "ωB97M-V_Gibbs_energy_at_1_bar_kJ_per_mol": {"298 K": 16, "500 K": -13, "700 K": -42}, "D3(BJ)_dispersion's_part_of_PBE0's_value_kJ_per_mol": 13.0}, "barrier": {"path": "One step, in the reactant's spin, in which a hydrogen moves from the ligand's β carbon to the centre, through a four-membered ring. No other mechanism was searched, and one may be faster.", "search": "It's the lowest found in 16 tries with the learned potential OrbMol-v2, refined in PBE0-D3(BJ). Only the potential's own saddle, which lies close by, was followed downhill to both sides.", "check_against_measurements": "This reaction counts as unchecked, as the check had too few cases like it. A check on 9 measured activation energies (of β-hydride elimination from alkyls of B, Al and Ga, and of the decay of SiH4, Si2H6 and GeH4) missed its marks, as only 5 gave a saddle in PBE0. With ωB97M-V added for such saddles, 9 of the same cases give one, and ωB97M-V is off by a mean of 10 kJ/mol (6.3%), and most on Si2H6, whose saddle lies under its products. Its changes between like molecules are 83% off, and too few are clear for a verdict.", "from_the_separate_reactants_to_the_saddle_without_tunnelling": {"enthalpy_at_298_K_kJ_per_mol": {"ωB97M-V": 249.9, "PBE0-D3(BJ)": 240.7, "r²SCAN-D4": 228.9, "ωB97M(2)": 254.9, "CCSD(T)": 253.7}, "agreement": "The 5 values agree on its sign. They span 26 kJ/mol, or 10% of ωB97M-V's.", "its_parts_kJ_per_mol": {"ωB97M-V electronic energy": 267.5, "spin–orbit shift": 0.0, "PBE0-D3(BJ) zero-point energy": -16.9, "heating to 298 K": -0.8}, "PBE0-D3(BJ)_entropy_at_298_K_J_per_mol_K": -7, "ωB97M-V_Gibbs_energy_at_1_bar_kJ_per_mol": {"298 K": 252, "500 K": 253, "700 K": 253}, "D3(BJ)_dispersion's_part_of_PBE0's_value_kJ_per_mol": -0.4}, "saddle_in_PBE0-D3(BJ)": {"imaginary_wavenumber_cm⁻¹": 1053, "breaking": [{"bond": "C–H", "length_Å": 1.516, "order": 0.38}, {"bond": "Sn–N", "length_Å": 2.34, "order": 0.31}], "forming": [{"bond": "Sn–H", "length_Å": 1.957, "order": 0.38}], "moving_hydrogen's_intrinsic_charge_e": -0.14, "centre's_intrinsic_charge_e": 0.85, "atoms_Å": "Sn 0.000 0.000 0.000; H -0.598 0.727 -1.426; H -0.407 0.549 1.569; H -0.550 -1.662 -0.064; C 3.864 0.240 -0.213; C 2.441 0.592 -0.537; N 1.740 1.563 0.072; C 2.112 1.856 1.429; H 4.491 1.082 -0.525; H 4.179 -0.647 -0.760; H 4.017 0.080 0.852; H 2.217 0.492 -1.600; H 1.805 -0.735 -0.174; H 1.439 2.614 1.831; H 3.135 2.239 1.520; H 2.036 0.975 2.096"}}, "rates": {"method": "Transition-state theory for this one path, with no tunnelling or recrossing. It's capped where the step or its reverse would outrun the collisions of hard spheres 5 Å across. It's the forward rate alone, in the high-pressure limit, so a small molecule at a reactor's pressure can be far slower, and a surface far faster. The rates aren't checked against measurements, and an error of 10 kJ/mol changes one 8-fold at 300 °C. The methods share their entropies, whose error can be tenfold too, and isn't in the spread.", "200 °C": {"log10_of_the_rate_per_s": {"ωB97M-V": -14.9, "PBE0-D3(BJ)": -13.9, "r²SCAN-D4": -12.6, "ωB97M(2)": -15.4, "CCSD(T)": -15.3}, "spread_across_methods_in_powers_of_ten": 2.9, "in_ωB97M-V": {"set_by": "the saddle", "ΔH_kJ_per_mol": 250, "log10_of_the_prefactor_of_exp(−ΔH/RT)_per_s": 12.7}}, "300 °C": {"log10_of_the_rate_per_s": {"ωB97M-V": -10.0, "PBE0-D3(BJ)": -9.1, "r²SCAN-D4": -8.0, "ωB97M(2)": -10.4, "CCSD(T)": -10.3}, "spread_across_methods_in_powers_of_ten": 2.4, "in_ωB97M-V": {"set_by": "the saddle", "ΔH_kJ_per_mol": 250, "log10_of_the_prefactor_of_exp(−ΔH/RT)_per_s": 12.8}}, "400 °C": {"log10_of_the_rate_per_s": {"ωB97M-V": -6.5, "PBE0-D3(BJ)": -5.8, "r²SCAN-D4": -4.9, "ωB97M(2)": -6.9, "CCSD(T)": -6.8}, "spread_across_methods_in_powers_of_ten": 2.0, "in_ωB97M-V": {"set_by": "the saddle", "ΔH_kJ_per_mol": 250, "log10_of_the_prefactor_of_exp(−ΔH/RT)_per_s": 12.9}}}, "species": [{"species": "SnH3(NEtMe)", "name": "(ethylmethylamido)trihydridotin", "formula": "C3H11NSn", "spin": "singlet", "starts_relaxed": {"by the learned potential": 24, "by DFT, until clearly higher": 3}, "in_PBE0-D3(BJ)": {"bonds_to_the_centre": [{"ligand": "H", "count": 2, "distances_Å": {"Sn–H": 1.706}, "bond_order": 0.94, "relaxed_force_constant_N_per_m": 221, "ligand's_intrinsic_charge_e": -0.14}, {"ligand": "H", "count": 1, "distances_Å": {"Sn–H": 1.721}, "bond_order": 0.9, "relaxed_force_constant_N_per_m": 207, "ligand's_intrinsic_charge_e": -0.17}, {"ligand": "NEtMe", "count": 1, "distances_Å": {"Sn–N": 2.04}, "bond_order": 0.82, "relaxed_force_constant_N_per_m": 255, "ligand's_intrinsic_charge_e": -0.36}], "angles_degrees": {"H–Sn–H": [110, 111], "H–Sn–N": [104, 109, 111]}, "centre's_charge_e": {"intrinsic": 0.81, "Bader": 1.59}, "dipole_moment_D": 0.41, "highest_filled_level_eV": -6.05, "orbital_gap_eV": 5.77, "zero_point_energy_kJ_per_mol": 341.4, "entropy_at_298_K_J_per_mol_K": 382, "strongest_harmonic_infrared_bands_[cm⁻¹,km/mol]": [[690, 218], [711, 113], [1886, 174], [1949, 271], [2942, 111]], "atoms_Å": "Sn 0.000 0.000 0.000; H -0.791 -0.536 -1.413; H -1.088 0.768 1.068; H 0.781 -1.325 0.772; C 2.272 0.178 -2.382; C 2.538 1.090 -1.204; N 1.337 1.461 -0.488; C 1.626 2.412 0.563; H 1.901 -0.802 -2.065; H 3.191 0.003 -2.943; H 1.534 0.618 -3.055; H 3.285 0.619 -0.539; H 3.008 2.014 -1.569; H 0.712 2.708 1.080; H 2.068 3.319 0.133; H 2.336 2.036 1.319"}}, {"species": "SnH4", "name": "tin tetrahydride", "formula": "H4Sn", "spin": "singlet", "starts_relaxed": {"by the learned potential": 16, "by DFT, until clearly higher": 3}, "in_PBE0-D3(BJ)": {"bonds_to_the_centre": [{"ligand": "H", "count": 4, "distances_Å": {"Sn–H": 1.706}, "bond_order": 0.96, "relaxed_force_constant_N_per_m": 222, "ligand's_intrinsic_charge_e": -0.14}], "angles_degrees": {"H–Sn–H": [109, 110]}, "centre's_charge_e": {"intrinsic": 0.55, "Bader": 1.38}, "dipole_moment_D": 0.0, "highest_filled_level_eV": -9.16, "orbital_gap_eV": 8.84, "zero_point_energy_kJ_per_mol": 68.0, "entropy_at_298_K_J_per_mol_K": 229, "strongest_harmonic_infrared_bands_[cm⁻¹,km/mol]": [[682, 427], [1955, 525]], "atoms_Å": "Sn 0.000 0.000 0.000; H 1.240 -0.938 -0.701; H 0.524 1.616 0.150; H -0.377 -0.620 1.543; H -1.387 -0.060 -0.990"}}, {"species": "MeN=CHMe", "name": "N-methylethanimine", "formula": "C3H7N", "smiles": "CC=NC", "spin": "singlet"}], "run_times": ["search over shapes, conformers and spins, with the learned potential OrbMol-v2, 3 runs (5 to 16 atoms): 14 to 54 s each on 4 vCPUs (AMD EPYC).", "PBE0-D3(BJ) relaxations and vibrations, in the DFT code (16 atoms): 199 s on 8 vCPUs (AMD EPYC).", "single points in four functionals, with PBE0's charges and bond orders, in the DFT code, 2 runs (16 atoms): 96 to 97 s each on 8 vCPUs (AMD EPYC).", "PBE0-D3(BJ) relaxations and vibrations, in the DFT code, 2 runs (5 to 11 atoms): 15 to 61 s each on 4 vCPUs (AMD EPYC).", "single points in four functionals, with PBE0's charges and bond orders, in the DFT code, 2 runs (5 to 11 atoms): 25 to 34 s each on 4 vCPUs (AMD EPYC).", "PBE0 single points without and with spin–orbit coupling, in the DFT code, 4 runs (5 to 16 atoms): 4 to 17 s each on 4 vCPUs (AMD EPYC).", "CCSD(T) in a triple-zeta basis, and MP2 in a quadruple-zeta one, in the DFT code, 2 runs (16 atoms): 86 to 104 s each on 16 vCPUs (AMD EPYC).", "CCSD(T) in a triple-zeta basis, and MP2 in a quadruple-zeta one, in the DFT code (5 atoms): 11 s on 4 vCPUs (AMD EPYC).", "CCSD(T) in a triple-zeta basis, and MP2 in a quadruple-zeta one, in the DFT code (11 atoms): 12 s on 8 vCPUs (AMD EPYC).", "search for the saddle point, with the learned potential OrbMol-v2 (16 atoms): 286 s on 4 vCPUs (AMD EPYC).", "PBE0-D3(BJ) saddle search and vibrations, in the DFT code (16 atoms): 119 s on 8 vCPUs (AMD EPYC)."]}